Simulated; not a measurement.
{"formula": "MnGaIrO6", "space_group": "C2/c", "property": "magnetic ordering temperature, exchange couplings and magnons", "method": {"name": "r²SCAN+U (U = 1.7 eV on Mn) fit to collinear orders' energies, with a classical Monte Carlo", "program": "The DFT code and UppASD 6.0.2", "known_error": "On oxides and fluorides with a U it was mostly too low, and came within a quarter of the measured ordering temperature for 7 of 9 in our first test but only 1 of 11 in a second, where it gave 0.1 to 2 times the measured one, and it was far too high for a ferromagnetic iodide."}, "notes": ["These values belong to the calculated collinear order, which may well not be the real one, and another order would have others.", "They are fitted to E = −Σ J e·e over pairs of unit vectors, so a positive J favours parallel spins. There are 7 couplings, out to 4.9 Å, which take in those of longer bonds. They have as many terms as there are energies, so nothing tests the fit.", "The model leaves out anisotropy, which can hold a collinear order against a small gain.", "The Curie–Weiss temperature is much rougher than an ordering temperature, and can have the wrong sign where couplings compete.", "A coupling's neighbours are the number of such pairs that an atom of its first site has, on average.", "With a U the couplings and magnons may still be too strong. Classical spins order too low, which can hide that in the temperature.", "The values leave out spin–orbit coupling.", "The remaining notes are on the crystal's structure and ground state.", "The ground state's band edges weren't searched for again with spin–orbit coupling, so its gap with that may be too wide. The ground state's two gaps alone don't show whether spin–orbit coupling has inverted the bands.", "The magnetic orders were compared without spin–orbit coupling, which is strong on Ir, and can change which is lowest.", "r²SCAN+U can choose the wrong magnetic order, or give one to a crystal that really has none.", "With a U, an order of the d orbitals can distort a crystal far more than it really does."], "caution": "Some of these results are doubtful; see the notes after them.", "structure": {"cell": {"a": 5.106, "b": 8.469, "c": 8.593, "beta": 93.52}, "sites": [["Mn", "4a", 0, 0, 0], ["Ga", "4e", 0, 0.3276, 0.25], ["Ir", "4e", 0, 0.6636, 0.25], ["O", "8f", 0.1385, 0.497, 0.6272], ["O", "8f", 0.1604, 0.1696, 0.6306], ["O", "8f", 0.1647, 0.1673, 0.1265]], "relaxed_in": "r²SCAN+U (U = 1.7 eV on Mn)", "starting_structure": "a calculated one from the Alexandria database"}, "values": {"neel_temperature_K": 240, "mean_field_temperature_K": 483, "curie_weiss_temperature_K": -369, "model_keeps_the_order": false, "magnon_bandwidth_meV": null, "mean_spins_within_spheres_μB": {"Mn": 3.3, "Ir": 0.9}, "chief_couplings": [{"pair": "Mn–Ir", "distance_Å": 3.52, "neighbours": 2, "spins": "opposed", "J_meV": -14.8}, {"pair": "Mn–Ir", "distance_Å": 3.57, "neighbours": 2, "spins": "parallel", "J_meV": -16.6}, {"pair": "Mn–Ir", "distance_Å": 3.7, "neighbours": 2, "spins": "opposed", "J_meV": -43.2}, {"pair": "Mn–Mn", "distance_Å": 4.3, "neighbours": 2, "spins": "parallel", "J_meV": -6.3}, {"pair": "Mn–Mn", "distance_Å": 4.94, "neighbours": 2, "spins": "opposed", "J_meV": -2.8}, {"pair": "Mn–Mn", "distance_Å": 4.94, "neighbours": 2, "spins": "opposed", "J_meV": -0.5}, {"pair": "Ir–Ir", "distance_Å": 4.94, "neighbours": 4, "spins": "opposed", "J_meV": -18.1}]}, "ground_state": {"method": "r²SCAN+U", "program": "dft", "energy_above_hull_meV_per_atom": 135, "magnetic_order": "antiferromagnetic"}, "notes_on_the_results": {"notes": ["Those differ slightly, which adds to the error of any difference between the runs, and can by itself fail a check.", "The couplings are from the energies of collinear orders, with the relaxed crystal held. 13 runs were made, in cells of up to 72 atoms, of which 3 are left out, for moments that changed their sizes or directions. The k-meshes have 36 to 54 points.", "All of one atom's couplings add up to: Mn +76.7, Ir +155 meV. In such a sum each counts as positive where it favours this order. In the model, parallel spins lie 156 meV per spin above this order, with the structure held.", "Cooled in UppASD, the model ends in a spiral or canted state, 0.55 meV per spin below this order. That gain is 0.9% of the cooled state's energy. In that state the Mn–Ir pairs at 3.57 Å that are parallel in this order have a mean cosine of +0.51, and the Ir–Ir pairs at 4.94 Å that are opposed in this order have a mean cosine of −0.71.", "In a classical Monte Carlo (UppASD) the cooled state orders at 240 K, against 483 K in mean field. That state isn't the collinear order that was calculated, but is nearly level with it and has no net moment either, so its temperatures are taken for the crystal's.", "With the same couplings, quantum spins that all had one S would have mean-field and Curie–Weiss temperatures (S + 1)/S times as large as these classical ones. But the model's moments differ in size, and if the real spins do too, no such factor holds.", "Once relaxed, the crystal with parallel spins lies only 7.3 meV per spin above this order, which is far less than in the model. So that state has another structure or other moments, which the model leaves out.", "The remaining notes are on the crystal's structure and ground state.", "The crystal's relaxation began in space group P-31c with 18 atoms in the primitive cell, and didn't keep that symmetry.", "Against the structure on which the magnetic orders were first compared, the lowest one's relaxation strains the crystal by up to 5.6% and shifts atoms by up to 0.13 Å.", "The crystal has moments on Ir, which has no U, and in our tests on such compounds so narrow a gap in r²SCAN+U was typically a seventh of HSE06's."]}, "run_times": {"this_property": ["r²SCAN+U single point, 10 runs (spin-polarised): from 13 s (36 atoms, 54 k-points) to 60 s (72 atoms, 36 k-points) on 16 vCPUs (AMD EPYC), summing to 5.9 min.", "r²SCAN+U single point, 2 runs (spin-polarised): 4.3 min (72 atoms, 36 k-points) and 6.6 min (36 atoms, 54 k-points) on 16 vCPUs (AMD EPYC).", "r²SCAN+U single point (72 atoms, 36 k-points, spin-polarised): 11 min on 32 vCPUs (AMD EPYC).", "r²SCAN+U single point, with its SCF unconverged (72 atoms, 36 k-points, spin-polarised): 11 min on 16 vCPUs (AMD EPYC).", "UppASD, classical Heisenberg Monte Carlo temperature scan with the model's ground state (8 spins and 44 couplings per cell, supercells of some thousands of spins): 24 s on 16 vCPUs (AMD EPYC).", "Together these used 13 vCPU-hours."]}}